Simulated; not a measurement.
{"formula": "Ba2Ti6O13", "space_group": "C2/m", "property": "band gap and magnetic moments under pressure", "method": {"name": "r²SCAN+U (U = 1.4 eV on Ti), from cells of slightly less and more volume with the shape and atoms relaxed, at 0 K", "program": "dft", "known_error": "In our tests of r²SCAN on nine mostly stiff crystals without moments, the gap's dE/d ln V was on average 1.0 eV from the measured one and its dE/dP 7 meV per GPa, though a soft crystal's error per GPa can be many times that, and those tests say nothing of a magnet's slopes."}, "notes": ["The remaining notes are on the crystal's structure and ground state.", "A non-collinear magnetic order, of which none was calculated, may be lower.", "r²SCAN+U can choose the wrong magnetic order, or give one to a crystal that really has none.", "A U can give moments to a compound with one d electron that really has none, as it does the metal SrVO₃, and VO₂, whose ions really pair."], "caution": "Some of these results are doubtful; see the notes after them.", "values": {"gap_slope_with_pressure_meV_per_GPa": -8.3, "gap_slope_with_log_volume_eV": 1.09, "least_direct_gap_slope_with_log_volume_eV": null, "log_moment_slope_with_log_volume": 1.58, "hydrostatic_bulk_modulus_GPa": 132}, "structure": {"cell": {"a": 15.177, "b": 3.954, "c": 9.086, "beta": 98.39}, "sites": [["Ba", "4i", 0.4491, 0, 0.2246], ["Ti", "4i", 0.1206, 0, 0.0991], ["Ti", "4i", 0.1688, 0, 0.4435], ["Ti", "4i", 0.2472, 0, 0.7787], ["O", "2a", 0, 0, 0], ["O", "4i", 0.0709, 0, 0.3011], ["O", "4i", 0.13, 0, 0.6202], ["O", "4i", 0.1697, 0, 0.9201], ["O", "4i", 0.2357, 0, 0.2461], ["O", "4i", 0.2996, 0, 0.57], ["O", "4i", 0.3754, 0, 0.8896]], "relaxed_in": "r²SCAN+U (U = 1.4 eV on Ti)", "starting_structure": "a calculated one from the Materials Project"}, "ground_state": {"method": "r²SCAN+U", "program": "dft", "energy_above_hull_meV_per_atom": 0, "band_gap_eV": 0.79, "magnetic_order": "antiferromagnetic"}, "notes_on_the_results": {"notes": ["With 2% less and more volume (steps of 0.02 in ln V), and the shape and atoms relaxed, in the same magnetic order, the pressure changes by +2.75 and −2.52 GPa, which is a bulk modulus of 132 GPa. Each 1% of volume changes a by 0.56%, b by 0.19% and c by 0.28%, and the angles too.", "The r²SCAN+U gap changes by −25 meV when squeezed and by +18 meV when stretched, so dE/d ln V is 1.09 eV and dE/dP is −8.3 meV per GPa.", "The least direct gap changes by −12 meV when squeezed and by 0 meV when stretched. Those make no single slope. The squeezed side alone gives a dE/d ln V of 0.60 eV and the stretched side −0.01, and neither counts as a result.", "The integral of the spin density's size, which is 0.09 μB per atom, changes by −3.23% when squeezed and by +3.09% when stretched, so d ln m/d ln V is 1.58.", "The remaining notes are on the crystal's structure and ground state.", "One compound that might be among its lowest competing phases, BaTi₇O₁₄ (from the Materials Project, space group P-1, with 88 atoms in its primitive cell), went uncalculated, so the energy above the hull may be too low."]}, "run_times": {"this_property": ["r²SCAN+U relaxation in a fixed cell, 9 runs (42 atoms, 80 k-points, spin-polarised): from 3.0 min (4 steps) to 12 min (11 steps) on 16 vCPUs, summing to 66 min.", "r²SCAN+U single point with band energies, 3 runs (42 atoms, 80 k-points, bands at 81 k-points, spin-polarised): 1.9 to 6.3 min each on 16 vCPUs, summing to 14 min.", "Together these used 21 vCPU-hours."]}}